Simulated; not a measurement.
{"formula": "ZnInAsTe", "space_group": "R3m", "property": "surface energy and band edges", "of": {"face": "(1 0 -1 1)", "terminations": ["half a plane of Zn, with Te at 1.38 Å beneath it as cut", "half a plane of Zn, with As at 0.42 Å beneath it as cut"]}, "method": {"name": "r²SCAN+rVV10 on a slab", "program": "dft"}, "notes": ["The cut leaves half of one plane on each side, and a face that ends in a whole plane can have very different values.", "The cut breaks 4.9 Zn–Te (2.65 Å), 3.3 In–As (2.62 Å) and 1.6 Zn–As (2.42 Å) bonds per nm², for the two new faces together.", "The slab's two sides differ, so its energy and stress are their means, and any pair of numbers is in the order of the terminations.", "The slab is bare and stoichiometric. A learned potential (PET-OMat) chose its cut.", "The values leave out spin–orbit coupling.", "The remaining notes are on the crystal's structure and ground state.", "Without spin–orbit coupling, a narrow gap in r²SCAN+rVV10 of a compound of Sb, Te, Hg or Tl can be too wide as well as too narrow.", "With spin–orbit coupling a gap in r²SCAN+rVV10 is usually too narrow, so it needn't be nearer the real one than the gap without."], "caution": "Some of these results are doubtful; see the notes after them.", "values": {"mean_surface_energy_J_per_m2": null, "ionisation_energy_eV": null, "electron_affinity_eV": null}, "structure": {"cell": {"a": 4.303, "c": 21.095}, "sites": [["Zn", "3a", 0, 0, 0], ["In", "3a", 0, 0, 0.4875], ["As", "3a", 0, 0, 0.1149], ["Te", "3a", 0, 0, 0.6227]], "relaxed_in": "r²SCAN+rVV10", "starting_structure": "a calculated one, made by putting other elements into a structure from the Materials Project or the Crystallography Open Database and relaxing it with the learned potential PET-OMat", "slab": {"atoms": 48, "thickness_A": 22.0, "surface_cell": {"a": 7.46, "b": 8.61, "gamma": 73.2}}}, "ground_state": {"method": "r²SCAN+rVV10", "program": "dft", "energy_above_hull_meV_per_atom": 10, "magnetic_order": "none"}, "notes_on_the_results": {"notes": ["As cut, the slab has an electric field inside, from a polar cut or from charge that passes between its sides, and it wasn't relaxed. Another termination of this face needn't have one. Such a field tilts a slab's levels, and makes its energy depend on its thickness. So its figures are unreliable, and none is given as a value."], "on_the_method": {"known_error": "None applies, since it gives no value."}}, "run_times": {"this_property": ["The learned potential PET-OMat, first guess at the structure, which DFT may not use (4 atoms): 8 s on 4 vCPUs (AMD EPYC).", "The learned potential PET-OMat, screening and relaxations of candidate slabs, 3 runs (at most 128 atoms): from 39 s (1 face) to 2.6 min (12 faces) on 16 vCPUs (Intel Xeon), summing to 4.0 min.", "r²SCAN+rVV10 relaxation in a fixed cell, 2 runs (cell with vacuum): 4 s (28 atoms, 9 k-points, 4 steps) and 7 s (56 atoms, 6 k-points, 6 steps) on one H100 GPU.", "r²SCAN+rVV10 relaxation in a fixed cell, 7 runs (cell with vacuum): from 36 s (16 atoms, 18 k-points, 5 steps) to 3.5 min (80 atoms, 6 k-points, 7 steps) on 16 vCPUs, summing to 10 min.", "r²SCAN+rVV10 single point, 10 runs: from 19 s (4 atoms, 256 k-points) to 3.9 min (8 atoms, 1,209 k-points) on 4 vCPUs, summing to 12 min.", "r²SCAN+rVV10 single point, 14 runs: from 19 s (28 atoms, 8 k-points, cell with vacuum) to 6.0 min (80 atoms, 39 k-points, cell with vacuum) on 16 vCPUs, summing to 26 min.", "r²SCAN+rVV10 single point, 3 runs (cell with vacuum): from 5 s (40 atoms, 21 k-points) to 8 s (80 atoms, 14 k-points) on one H100 GPU, summing to 19 s.", "r²SCAN+rVV10 single point with band energies, 2 runs (cell with vacuum): 84 s (40 atoms, 16 k-points, bands at 20 k-points) and 7.4 min (80 atoms, 14 k-points, bands at 15 k-points) on 16 vCPUs (AMD EPYC).", "r²SCAN+rVV10 single point with band energies (4 atoms, 196 k-points, bands at 1 k-point): 8 s on 4 vCPUs (Intel Xeon 6975P-C).", "r²SCAN+rVV10 single point with band energies (40 atoms, 21 k-points, bands at 21 k-points, cell with vacuum): 6 s on one H100 GPU.", "HSE06 single point with band energies (4 atoms, 196 k-points, bands at 2 k-points): 27 s on 16 vCPUs (Intel Xeon).", "HSE06 single point, 3 runs (cell with vacuum): from 8.9 min (16 atoms, 15 k-points) to 20 min (28 atoms, 8 k-points) on 16 vCPUs (AMD EPYC), summing to 39 min.", "HSE06 single point (56 atoms, 4 k-points, cell with vacuum): 49 min on 32 vCPUs (AMD EPYC).", "Together these used 51 vCPU-hours and 36 s of an H100.", "These runs were for 5 cuts of its faces together."]}}